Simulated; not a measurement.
{"formula": "Cu", "space_group": "Fm-3m", "property": "dilute substitutional solute", "of": {"solute": "W"}, "method": {"name": "r²SCAN supercell, relaxed in a fixed cell and corrected for its strain", "program": "dft", "known_error": "In pure non-magnetic metals, plain r²SCAN missed 22 measured heats of solution by 0.13 eV on average and up to 0.5, 32 changes of volume by 0.6 Å³ and up to 3.8, with transition metals' the worst, and 18 bindings with a vacancy by 0.07 eV and up to 0.2, and all three heats at saturation were 0.3 to 0.7 eV too high."}, "notes": ["One atom of W took the place of one of Cu in a supercell of 64 atoms that repeats every 10.1 Å, and the atoms were relaxed in the fixed cell.", "No site between the atoms was calculated. Each relaxation kept its starting symmetry, so a lower form with less would have been missed. Zero-point motion and the entropy of vibrations are left out."], "caution": "The crystal's structure or ground state is in some doubt; see the notes after the results.", "structure": {"cell": {"a": 3.577}, "sites": [["Cu", "4a", 0, 0, 0]], "relaxed_in": "r²SCAN", "starting_structure": "a measured one from the Crystallography Open Database"}, "values": {"replaces": "Cu", "heat_of_solution_from_its_element_eV": 2.49, "heat_of_solution_at_saturation_eV": 2.49, "change_of_volume_Å3_per_solute_atom": 6.2, "solute_moment_μB": 0.2, "strongest_binding_with_a_neighbouring_vacancy_eV": -0.03}, "ground_state": {"method": "r²SCAN", "program": "dft", "energy_above_hull_meV_per_atom": 0, "magnetic_order": "none"}, "notes_on_the_results": {"notes": ["Its heat of solution is 2.49 eV, counted from bcc W (space group Im-3m). None of the compounds of W that were calculated would form first, so the heat at saturation is the same. The higher that is, the less dissolves.", "Relaxing moves the nearest atoms: 12 Cu by 0.03 Å outwards on average. By the cell's stress and the host's bulk modulus, each atom of W would swell the crystal by 6.2 Å³, or 54% of a mean atom's volume. For the fixed cell's strain, 0.02 eV has been taken off its energy there. The W has a moment of 0.18 μB. A real solute's may fluctuate or be screened, which this calculation can't show, and its size and heat depend on it. The cell has a net moment of 0.51 μB, along the solute's.", "Its binding energy with a vacancy of Cu at 2.53 Å is −0.03 eV, which is too little to tell from none. There the W moves 0.10 Å towards the empty site. That is counted from the solute and the vacancy in cells of their own, with every cell corrected for its strain.", "The remaining notes are on the crystal's structure and ground state.", "Only estimates put some other structures of this formula higher, so one may still be lower. They rest partly on a stored DFT result in the DFT code's r²SCAN+rVV10, shifted by a fit to the scale of the DFT code's r²SCAN, and partly on structures that a learned potential relaxed, and DFT didn't."]}, "run_times": {"this_property": ["Choice of a supercell: 6 s on 16 vCPUs (AMD EPYC).", "r²SCAN single point, 3 runs (1 atom, 24×24×24 k-mesh): 4 to 5 s each on 4 vCPUs (AMD EPYC), summing to 14 s.", "r²SCAN single point, 8 runs: from 35 s (63 atoms, 3×3×3 k-mesh, spin-polarised) to 5.4 min (63 atoms, 6×6×6 k-mesh) on 16 vCPUs (AMD EPYC), summing to 23 min.", "r²SCAN relaxation in a fixed cell, 7 runs (3×3×3 k-mesh): from 21 s (64 atoms, 4 steps) to 95 s (63 atoms, 5 steps) on 16 vCPUs (AMD EPYC), summing to 5.6 min.", "Together these used 7.7 vCPU-hours.", "Its runs, timed or not, include those on the perfect crystal, but not any shared ones behind its elements' energies and its competing phases."]}}